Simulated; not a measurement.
{"formula": "AgZn2In2", "space_group": "C2/c", "property": "plasma frequency and Fermi velocity", "method": {"name": "r²SCAN", "program": "The DFT code and BoltzTraP2 26.3.1", "known_error": "In our tests on 28 metals, its plasma frequencies missed the measured ones by 13% in the median and were mostly too high, most of all in the magnets Fe and FeSn, at 1.7 and 2.6 times the measured."}, "notes": ["BoltzTraP2 interpolated the bands from 2112 irreducible k-points. The sums over the Fermi surface are at 300 K, without spin–orbit coupling. The plasma frequency is Drude's, unscreened. All electrons are taken to have one mean free path λ, which isn't calculated. Correlations that make electrons heavier are left out."], "structure": {"cell": {"a": 10.929, "b": 6.773, "c": 5.669, "beta": 105.66}, "sites": [["Ag", "4e", 0, 0.002, 0.25], ["Zn", "8f", 0.1497, 0.2552, 0.0751], ["In", "8f", 0.1231, 0.3341, 0.5624]], "relaxed_in": "r²SCAN", "starting_structure": "a calculated one from the Alexandria database"}, "values": {"plasma_frequency_eV": 7.05, "rms_fermi_velocity_1e5_m_per_s": 10.5, "resistivity_times_mean_free_path_1e-16_ohm_m2": 11.0, "lowest_plasma_frequency_eV": 6.29, "highest_plasma_frequency_eV": 7.63, "resistivity_times_mean_free_path_along_best_axis_1e-16_ohm_m2": 9.53, "resistivity_times_mean_free_path_along_worst_axis_1e-16_ohm_m2": 13.3}, "ground_state": {"method": "r²SCAN", "program": "dft", "energy_above_hull_meV_per_atom": 76, "magnetic_order": "none"}, "notes_on_the_results": {"notes": ["The plasma frequency is 7.63 eV at 7° from a, 7.17 at 7° from the normal to the ab plane and 6.29 along b, with a root mean square of 7.05. On their own k-mesh, these sums have 0.35 states per eV and atom at the Fermi level.", "The resistivity times λ is 9.53 × 10⁻¹⁶ Ω m² at 4° from a, 10.7 at 4° from the normal to the ab plane and 13.3 along b, with a harmonic mean of 11.0."]}, "run_times": {"this_property": ["r²SCAN single point with band energies, 8 runs (10 atoms, 216 k-points): from 19 s (bands at 116 k-points) to 34 s (bands at 1,056 k-points) on 16 vCPUs, summing to 3.2 min.", "BoltzTraP2, band interpolation and Boltzmann transport, 4 runs (10 atoms, 6 bands): from 13 s (116 irreducible k-points) to 26 s (2,112 irreducible k-points) on 4 vCPUs (Intel Xeon), summing to 67 s.", "Together these used 56 vCPU-minutes."]}}